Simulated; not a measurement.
{"formula": "C8H10Br3Cu2NO2", "space_group": "P-1", "property": "electric field gradients and quadrupole couplings", "method": {"name": "r²SCAN+rVV10", "program": "dft", "known_error": "In our tests on 74 crystals, 83 quadrupole couplings of various elements lay typically 10% from the measured ones, and within 25% four times in five, though small ones can be far off."}, "notes": ["The gradients are for atoms at rest. Vzz is the tensor's principal value of largest size. A coupling is the size of eQVzz/h, for the isotope's tabulated quadrupole moment Q (Stone, IAEA, INDC(NDS)-0833, 2021). A site's number counts its element's sites in the structure's order.", "Our tests had no ²H, and no ¹⁴N in a molecule. Where water or a CH₃, NH₃ or NH₄ group turns, a measured coupling is an average, and can be far smaller.", "The remaining notes are on the crystal's structure and ground state.", "r²SCAN binds monovalent Cu in halides too weakly against divalent Cu and the metal, by 0.3 to 0.5 eV for each Cu atom in our tests against measurement. So it makes the real CuCl, CuBr and CuI unstable, and halides with less Cu too stable.", "r²SCAN+rVV10 puts Cu's and Ag's filled d levels too high, so such a compound's gap is typically 0.6 to 1.1 eV too narrow, and can close."], "caution": "Some of these results are doubtful; see the notes after them.", "values": {"sites": {"N": {"Vzz_1e21_V_per_m2": -1.56, "asymmetry": 0.03, "isotope": "14N", "quadrupole_coupling_size_MHz": 0.772, "highest_NQR_line_MHz": 0.585}, "H1": {"Vzz_1e21_V_per_m2": 2.72, "asymmetry": 0.1, "isotope": "2H", "quadrupole_coupling_size_MHz": 0.188, "highest_NQR_line_MHz": 0.145}, "H2": {"Vzz_1e21_V_per_m2": 2.75, "asymmetry": 0.05, "isotope": "2H", "quadrupole_coupling_size_MHz": 0.19, "highest_NQR_line_MHz": 0.145}, "H3": {"Vzz_1e21_V_per_m2": 2.63, "asymmetry": 0.1, "isotope": "2H", "quadrupole_coupling_size_MHz": 0.182, "highest_NQR_line_MHz": 0.141}, "H4": {"Vzz_1e21_V_per_m2": 2.83, "asymmetry": 0.03, "isotope": "2H", "quadrupole_coupling_size_MHz": 0.196, "highest_NQR_line_MHz": 0.148}, "H5": {"Vzz_1e21_V_per_m2": 2.81, "asymmetry": 0.09, "isotope": "2H", "quadrupole_coupling_size_MHz": 0.194, "highest_NQR_line_MHz": 0.15}, "H6": {"Vzz_1e21_V_per_m2": 2.7, "asymmetry": 0.09, "isotope": "2H", "quadrupole_coupling_size_MHz": 0.187, "highest_NQR_line_MHz": 0.144}, "H7": {"Vzz_1e21_V_per_m2": 2.75, "asymmetry": 0.09, "isotope": "2H", "quadrupole_coupling_size_MHz": 0.19, "highest_NQR_line_MHz": 0.147}, "H8": {"Vzz_1e21_V_per_m2": 2.69, "asymmetry": 0.09, "isotope": "2H", "quadrupole_coupling_size_MHz": 0.186, "highest_NQR_line_MHz": 0.144}, "H9": {"Vzz_1e21_V_per_m2": 2.7, "asymmetry": 0.1, "isotope": "2H", "quadrupole_coupling_size_MHz": 0.187, "highest_NQR_line_MHz": 0.145}, "H10": {"Vzz_1e21_V_per_m2": 2.7, "asymmetry": 0.11, "isotope": "2H", "quadrupole_coupling_size_MHz": 0.187, "highest_NQR_line_MHz": 0.145}, "Cu1": {"Vzz_1e21_V_per_m2": 5.18, "asymmetry": 0.55, "Vzz_axis": "towards a neighbouring H", "isotope": "63Cu", "quadrupole_coupling_size_MHz": 27.6, "highest_NQR_line_MHz": 14.5}, "Cu2": {"Vzz_1e21_V_per_m2": 2.51, "asymmetry": 0.28, "Vzz_axis": "at 72° to its shortest bond (to Br)", "isotope": "63Cu", "quadrupole_coupling_size_MHz": 13.4, "highest_NQR_line_MHz": 6.77}, "C1": {"Vzz_1e21_V_per_m2": -3.47, "asymmetry": 0.59}, "C2": {"Vzz_1e21_V_per_m2": 3.42, "asymmetry": 0.26}, "C3": {"Vzz_1e21_V_per_m2": -3.71, "asymmetry": 0.64}, "C4": {"Vzz_1e21_V_per_m2": 3.42, "asymmetry": 0.19}, "C5": {"Vzz_1e21_V_per_m2": 3.29, "asymmetry": 0.4}, "C6": {"Vzz_1e21_V_per_m2": 4.38, "asymmetry": 0.12}, "C7": {"Vzz_1e21_V_per_m2": 5.44, "asymmetry": 0.05}, "C8": {"Vzz_1e21_V_per_m2": 3.1, "asymmetry": 0.93}, "O1": {"Vzz_1e21_V_per_m2": 14.9, "asymmetry": 0.29, "isotope": "17O", "quadrupole_coupling_size_MHz": 9.2, "highest_NQR_line_MHz": 2.72}, "O2": {"Vzz_1e21_V_per_m2": -14.6, "asymmetry": 0.04, "isotope": "17O", "quadrupole_coupling_size_MHz": 9.06, "highest_NQR_line_MHz": 2.72}, "Br1": {"Vzz_1e21_V_per_m2": 19.1, "asymmetry": 0.56, "isotope": "79Br", "quadrupole_coupling_size_MHz": 143, "highest_NQR_line_MHz": 74.9}, "Br2": {"Vzz_1e21_V_per_m2": -22.9, "asymmetry": 0.41, "isotope": "79Br", "quadrupole_coupling_size_MHz": 171, "highest_NQR_line_MHz": 87.9}, "Br3": {"Vzz_1e21_V_per_m2": -19.1, "asymmetry": 0.45, "isotope": "79Br", "quadrupole_coupling_size_MHz": 143, "highest_NQR_line_MHz": 73.8}}}, "structure": {"cell": {"a": 7.763, "b": 8.517, "c": 10.116, "alpha": 86.56, "beta": 71.36, "gamma": 79.53}, "sites": [["N", "2i", 0.1463, 0.0196, 0.2588], ["H", "2i", 0.0763, 0.8715, 0.1364], ["H", "2i", 0.1291, 0.7133, 0.5039], ["H", "2i", 0.2035, 0.1767, 0.3807], ["H", "2i", 0.2624, 0.0324, 0.7568], ["H", "2i", 0.2691, 0.2775, 0.6446], ["H", "2i", 0.2932, 0.427, 0.5123], ["H", "2i", 0.3398, 0.4577, 0.6714], ["H", "2i", 0.3807, 0.8521, 0.2569], ["H", "2i", 0.3646, 0.9147, 0.0903], ["H", "2i", 0.4236, 0.0468, 0.1943], ["Cu", "2i", 0.0577, 0.585, 0.068], ["Cu", "2i", 0.3642, 0.4354, 0.0674], ["C", "2i", 0.0215, 0.9608, 0.2179], ["C", "2i", 0.0907, 0.8064, 0.5814], ["C", "2i", 0.0939, 0.1349, 0.3559], ["C", "2i", 0.164, 0.9854, 0.722], ["C", "2i", 0.222, 0.8682, 0.6195], ["C", "2i", 0.3432, 0.9545, 0.1954], ["C", "2i", 0.3459, 0.3712, 0.5947], ["C", "2i", 0.4239, 0.8109, 0.5572], ["O", "2i", 0.4604, 0.6954, 0.465], ["O", "2i", 0.4605, 0.1345, 0.4118], ["Br", "2i", 0.1275, 0.5449, 0.2852], ["Br", "2i", 0.2047, 0.2624, 0.9718], ["Br", "2i", 0.3493, 0.6817, 0.9004]], "relaxed_in": "r²SCAN+rVV10", "starting_structure": "a measured one from the Crystallography Open Database"}, "ground_state": {"method": "r²SCAN+rVV10", "program": "dft", "energy_above_hull_meV_per_atom": 188, "magnetic_order": "none"}, "notes_on_the_results": {"notes": ["By Löwdin's projections, Cu1's d orbitals hold 9.87 electrons, and dxy + dx²−y² − (dxz + dyz)/2 − dz² is 0.00, with z along the axis of Vzz; Cu2's d orbitals hold 9.88 electrons, and dxy + dx²−y² − (dxz + dyz)/2 − dz² is −0.01, with z along the axis of Vzz. These counts move charge from anions to cations, so they compare only between sites with like neighbours, and to about 0.03 electron. A positive imbalance makes Vzz more positive, but uneven p orbitals, which aren't counted, often outweigh it.", "Where the asymmetry is near 1, Vzz's sign and axis say little.", "The remaining notes are on the crystal's structure and ground state.", "Its volume ends 7% smaller than in the measured structure from which it began. The calculation leaves out thermal and zero-point expansion."]}, "run_times": {"this_property": ["r²SCAN+rVV10 single point with electric field gradients (52 atoms, 75 k-points): 24 s on 16 vCPUs (AMD EPYC).", "r²SCAN+rVV10 single point (52 atoms, 75 k-points): 61 s on 16 vCPUs (AMD EPYC).", "Together these used 23 vCPU-minutes."]}}